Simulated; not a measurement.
{"formula": "Na2Se2", "space_group": "P6_3/mmc", "property": "refractive index and optical absorption", "method": {"name": "r²SCAN+rVV10 by independent particles, moved to HSE06's gap, without excitons, local fields, phonons or spin–orbit coupling", "program": "dft", "known_error": "In our tests on 54 crystals with direct gaps over 1.2 eV, it missed the refractive index measured below the gap by 3% on average, while Abbe numbers were about a quarter too high, and absorption near the edge was often only half the measured."}, "notes": ["Local fields, which are strong in a molecule or a molecular ion, would lower the index most along its bonds, and can halve the birefringence.", "The onsets share the error of HSE06's gap. In our tests on 150 semiconductors to which it gave 1 to 4 eV, HSE06 missed the measured gap by 0.3 eV on average, and was up to about 1 eV too narrow in ionic ones."], "caution": "Some of these results are doubtful; see the notes after them.", "values": {"refractive_index_at_long_wavelengths": 2.24, "electronic_permittivity": 5.0, "refractive_index_at_589_nm": 2.37, "refractive_index_at_589_nm_by_polarisation": {"across c": 1.97, "along c": 3.03}, "birefringence_at_long_wavelengths": 0.592, "birefringence_at_589_nm": 1.062, "abbe_number": null, "onset_of_direct_absorption_at_1_per_μm_eV": 1.43, "onset_above_band_gap_eV": 0.02, "onset_of_direct_absorption_at_10_per_μm_eV": 2.96, "direct_absorption_at_589_nm_per_μm": 4.1, "efficiency_of_an_ideal_solar_cell_0.5_μm_thick_by_direct_absorption_percent": 31.6}, "structure": {"cell": {"a": 4.626, "c": 10.668}, "sites": [["Na", "2a", 0, 0, 0], ["Na", "2c", "1/3", "2/3", 0.25], ["Se", "4f", "1/3", "2/3", 0.6354]], "relaxed_in": "r²SCAN+rVV10", "starting_structure": "a calculated one from the Materials Project"}, "ground_state": {"method": "r²SCAN+rVV10", "program": "dft", "energy_above_hull_meV_per_atom": 0, "magnetic_order": "none"}, "notes_on_the_results": {"notes": ["Every transition is moved up by 0.60 eV, which makes the least direct gap 1.42 eV, as in HSE06. That is also its band gap.", "The transition across r²SCAN+rVV10's least direct gap, at Γ, is allowed: its Kane energy 2|p|²/m is 1.20 eV, as a mean over polarisations (1.8 across c and 0.00 along c). That is summed over the 2 transitions within about 0.03 eV of the lowest.", "Some polarisation reaches 1 per μm at 1.42 eV, and at 1.89 eV all of them do, a spread of 0.47 eV. By axis, it is first reached at 1.42 eV across c and 1.89 eV along c.", "Up to 8 eV, the mean ε₂, smoothed, has peaks of 6.0 at 3.7 eV, 5.6 at 6.4 eV and 8.9 at 7.3 eV.", "Light of 589 nm lies above the direct gap, so the index there is the real part of a complex one, which we haven't tested and which can change fast with the wavelength. The mean index rises by 0.1128 from 656 to 486 nm, for an Abbe number of 12.1, which doesn't count, since the crystal absorbs at or near those wavelengths.", "Sunlight (AM1.5G) offers 32.2 mA/cm² above the band gap of 1.42 eV, of which a film 500 nm thick on a mirror, with no reflection at its front, absorbs 30.7. With only the radiative loss of a perfect absorber with that gap, a film's efficiency would be 31.6%.", "Spin–orbit coupling, which is left out, narrows the least direct gap by 0.15 eV, and may move the onsets by as much.", "The remaining notes are on the crystal's structure and ground state.", "Only estimates put some other structures of this formula higher, so one may still be lower. They rest partly on a stored DFT result in the DFT code's r²SCAN, shifted by a fit to the scale of the DFT code's r²SCAN+rVV10, and partly on a structure that a learned potential relaxed, and DFT didn't.", "At its size, the gap in r²SCAN+rVV10 is typically 20 to 40% too narrow, by our tests, and can be under half the real one."]}, "run_times": {"this_property": ["HSE06 single point with band energies (8 atoms, 108 k-points, bands at 1 k-point): 21 s on 16 vCPUs (AMD EPYC).", "r²SCAN+rVV10 single point with independent-particle optics, 2 runs (8 atoms, 256 k-points): 12 s (1 k-point for the optics, 13 empty bands) and 2.2 min (37 empty bands) on 4 vCPUs (AMD EPYC).", "Together these used 15 vCPU-minutes."]}}